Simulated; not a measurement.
{"formula": "TlSrTaS4", "space_group": "P2_1/m", "property": "band gap under pressure", "method": {"name": "r²SCAN+rVV10, from cells of slightly less and more volume with the shape and atoms relaxed, at 0 K", "program": "dft", "known_error": "In our tests of r²SCAN on nine mostly stiff crystals without moments, the gap's dE/d ln V was on average 1.0 eV from the measured one and its dE/dP 7 meV per GPa, though a soft crystal's error per GPa can be many times that."}, "notes": ["The slopes leave out spin–orbit coupling, which can change them.", "The remaining notes are on the crystal's structure and ground state.", "The gap in r²SCAN+rVV10 is typically 20 to 30% too narrow, by our tests."], "caution": "Some of these results are doubtful; see the notes after them.", "structure": {"cell": {"a": 7.011, "b": 6.821, "c": 8.623, "beta": 107.68}, "sites": [["Tl", "2e", 0.229, 0.25, 0.4345], ["Sr", "2e", 0.2655, 0.25, 0.943], ["Ta", "2e", 0.7137, 0.25, 0.8088], ["S", "2e", 0.9051, 0.25, 0.073], ["S", "2e", 0.9081, 0.25, 0.6412], ["S", "4f", 0.4987, 0.0093, 0.2361]], "relaxed_in": "r²SCAN+rVV10", "starting_structure": "a calculated one from the Alexandria database"}, "values": {"gap_slope_with_pressure_meV_per_GPa": -59.1, "gap_slope_with_log_volume_eV": 1.43, "least_direct_gap_slope_with_log_volume_eV": 1.39, "hydrostatic_bulk_modulus_GPa": 24.2}, "ground_state": {"method": "r²SCAN+rVV10", "program": "dft", "energy_above_hull_meV_per_atom": 24, "band_gap_eV": 2.75, "band_gap_with_spin_orbit_eV": 2.72, "magnetic_order": "none"}, "notes_on_the_results": {"notes": ["With 2% less and more volume (steps of 0.02 in ln V), and the shape and atoms relaxed, the pressure changes by +0.51 and −0.45 GPa, which is a bulk modulus of 24.2 GPa. Each 1% of volume changes a by 0.29%, b by 0.37% and c by 0.29%, and the angles too.", "The r²SCAN+rVV10 gap changes by −29 meV when squeezed and by +28 meV when stretched, so dE/d ln V is 1.43 eV and dE/dP is −59.1 meV per GPa.", "The least direct gap changes by −29 meV when squeezed and by +27 meV when stretched, so its dE/d ln V is 1.39 eV and its dE/dP is −57.7 meV per GPa.", "In this method a strain lowers the structure's energy, so it is mechanically unstable, and these results are for it with its symmetry kept."]}, "run_times": {"this_property": ["r²SCAN+rVV10 relaxation in a fixed cell, 7 runs (14 atoms, 96 k-points): from 7 s (1 step) to 31 s (5 steps) on 16 vCPUs, summing to 2.1 min.", "r²SCAN+rVV10 single point with band energies, 3 runs (14 atoms, 24 k-points): from 6 s (bands at 37 k-points) to 24 s (bands at 50 k-points) on 16 vCPUs (Intel Xeon), summing to 44 s.", "Together these used 45 vCPU-minutes."]}}